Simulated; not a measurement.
{"formula": "Sr6Al2Sn", "space_group": "Immm", "property": "electric field gradients and quadrupole couplings", "method": {"name": "r²SCAN", "program": "dft", "known_error": "These runs use the DFT code's usual PAW data, as the ground state did."}, "notes": ["The gradients are for atoms at rest. Vzz is the tensor's principal value of largest size. A coupling is the size of eQVzz/h, for the isotope's tabulated quadrupole moment Q (Stone, IAEA, INDC(NDS)-0833, 2021). A site's number counts its element's sites in the structure's order.", "Spin–orbit coupling is left out, which can move the gradients at and beside Sn. In our tests it moved some heavy elements' by next to nothing, and Bi's in Bi₂Se₃ by over half.", "The gradients are those of the magnetic state, whose order, uneven filling of the orbitals or slight distortion can give a site a gradient or an asymmetry that the structure's symmetry forbids. Where it makes a site's atoms differ, the largest is given. An NQR line leaves out the hyperfine field of that order, which would split it."], "caution": "Some of these results are doubtful; see the notes after them.", "values": {"sites": {"Sr1": {"Vzz_1e21_V_per_m2": 6.12, "asymmetry": 0.82, "isotope": "87Sr", "quadrupole_coupling_size_MHz": 45.1, "highest_NQR_line_MHz": 7.09}, "Sr2": {"Vzz_1e21_V_per_m2": 2.19, "asymmetry": 0.31, "isotope": "87Sr", "quadrupole_coupling_size_MHz": 16.1, "highest_NQR_line_MHz": 2.67}, "Sr3": {"Vzz_1e21_V_per_m2": -8.07, "asymmetry": 0.14, "isotope": "87Sr", "quadrupole_coupling_size_MHz": 59.5, "highest_NQR_line_MHz": 9.9}, "Al1": {"Vzz_1e21_V_per_m2": 3.19, "asymmetry": 0.38, "Vzz_axis": "along b (towards a neighbouring Sn)", "isotope": "27Al", "quadrupole_coupling_size_MHz": 11.3, "highest_NQR_line_MHz": 3.31}, "Al2": {"Vzz_1e21_V_per_m2": -2.2, "asymmetry": 0.23, "Vzz_axis": "along c (towards a neighbouring Al)", "isotope": "27Al", "quadrupole_coupling_size_MHz": 7.78, "highest_NQR_line_MHz": 2.31}, "Sn1": {"Vzz_1e21_V_per_m2": -5.76, "asymmetry": 0.41}, "Sn2": {"Vzz_1e21_V_per_m2": 13.0, "asymmetry": 0.67}}}, "structure": {"cell": {"a": 10.757, "b": 11.11, "c": 11.842}, "sites": [["Sr", "8l", 0, 0.3089, 0.2484], ["Sr", "8m", 0.1893, 0, 0.1627], ["Sr", "8n", 0.2722, 0.3227, 0], ["Al", "4g", 0, 0.1688, 0], ["Al", "4i", 0, 0, 0.3902], ["Sn", "2b", 0, 0.5, 0.5], ["Sn", "2d", 0.5, 0, 0.5]], "relaxed_in": "r²SCAN", "starting_structure": "a calculated one from the Alexandria database"}, "ground_state": {"method": "r²SCAN", "program": "dft", "energy_above_hull_meV_per_atom": 82, "magnetic_order": "ferromagnetic", "kind_of_order_is_decided_in_this_method": false}, "notes_on_the_results": {"notes": ["At Al1, a coarser mesh of k-points changes the gradient by 12%.", "At Sr1, Sr2, Sr3, Sn1 and Sn2, a coarser mesh of k-points may change the gradient by up to a quarter, or by 0.04 × 10²¹ V/m² where it is small.", "Where the asymmetry is near 1, Vzz's sign and axis say little.", "The remaining notes are on the crystal's structure and ground state.", "DFT often gives a metal weak moments that the real one lacks, so this one's may not be real."]}, "run_times": {"this_property": ["r²SCAN single point with electric field gradients (18 atoms, 288 k-points, spin-polarised): 3.3 min on 16 vCPUs (Intel Xeon).", "r²SCAN single point with electric field gradients on a coarser k-mesh as a check (18 atoms, 5×5×5 k-mesh, spin-polarised): 5.8 min on 4 vCPUs (Intel Xeon).", "Together these used 76 vCPU-minutes."]}}